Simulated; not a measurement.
{"title": "Ni dissolved in WC", "series": ["Guests in WC, between the sites", "Guests in WC, on the C site", "Guests in WC, on the W site", "Ni in conducting carbides, between the sites", "Ni in conducting carbides, on a metal's site", "Ni in conducting carbides, on a non-metal's site"], "method": "Plane-wave PAW DFT in our DFT code, in a neutral periodic cell of the ideal crystal, of fixed size, at 0 K, with no zero-point energy or spin–orbit coupling. The learned potentials PET-MAD-S 1.6 and PET-OMat-S 1.0 proposed starting structures, and give none of the values. r²SCAN relaxed them with quicker settings: a 2×2×2 k-mesh, a smearing of 0.2 eV, coarser grids, larger cores for a host's late metals, and plane waves that fade out around 390 eV. r²SCAN's energies are single points at those structures, on a 6×6×6 mesh (interpolated from a coarser one) with that cutoff at 510 eV and a search for lower electronic and magnetic states, and are extrapolated from a smearing of 0.1 eV to none. PBEsol, RPBE and optB86b-vdW gave single points on the coarse mesh, with spin only where r²SCAN has moments and with those structures stretched to each one's own lattice, and take r²SCAN's correction for the mesh.", "definitions": "A solution energy is that of putting one guest atom in the crystal, and is positive where that costs energy. The guest comes from face-centred cubic Ni, whose atoms' moments, in μB, are 0.7 in r²SCAN, 0.6 in PBEsol, 0.7 in RPBE and 0.6 in optB86b-vdW. A removed host atom goes to a reservoir at either of two limits. Each is where the host meets that pure element (body-centred cubic W; diamond) or, if that comes first, where the other element's vacancies cost nothing. Each method has its own limits, which are named as in r²SCAN. These are outer bounds, which ignore antisites, the host's other compounds and any that the guest would form. A relaxation volume is by how much the defect would swell the crystal at a fixed shape (which the bulk modulus also assumes), from the cell's pressure. The strain energy is roughly what that swelling would take off the solution energy, and hasn't been taken off. A route's highest saddle includes the making of any vacancy, and so is its activation energy in equilibrium, along its easiest direction. Routes and sites that aren't listed aren't compared, and may be lower.", "known_errors": "These solution energies haven't been checked against measurements. Interstitials' barriers in compounds haven't been checked against measurements. In compounds, activation energies were on average 51% off the measured ones, and 9 of 10 were too high. That misses our mark for the values. In tests, a final mesh 1.6 times as dense moved 9 solution energies by 0.03 eV on average (0.9% of their size, and 0.06 eV at most). Cells of twice the size moved 15 solution energies by 0.05 eV on average (1.4% of their size, and 0.19 eV at most). VASP in our DFT code's place moved 9 solution energies by 0.01 eV on average (0.3% of their size, and 0.03 eV at most).", "host": {"name": "WC", "structure": "WC type", "space_group": "P-6m2 (187)", "r²SCAN lattice constants, Å": [2.913, 2.913, 2.836], "r²SCAN bulk modulus, GPa": 404, "supercell": "128 sites, at least 11.34 Å from their images", "formation energy, eV per atom": {"r²SCAN": -0.23, "PBEsol": -0.25, "RPBE": -0.2, "optB86b-vdW": -0.25}, "r²SCAN mean Bader charges, e": {"W": 1.49, "C": -1.49}, "r²SCAN chemical potentials, in eV from the pure elements'": {"W-rich": {"W": 0.0, "C": -0.46}, "C-rich": {"W": -0.46, "C": 0.0}}}, "sites": {"on the W site": {"solution energy, eV": {"against pure W": {"r²SCAN": 3.52, "PBEsol": 3.46, "RPBE": 3.26, "optB86b-vdW": 3.41}, "W-rich": {"r²SCAN": 3.52, "PBEsol": 3.46, "RPBE": 3.26, "optB86b-vdW": 3.41}, "C-rich": {"r²SCAN": 3.06, "PBEsol": 2.97, "RPBE": 2.85, "optB86b-vdW": 2.92}}, "agreement": "r²SCAN, PBEsol, RPBE and optB86b-vdW put its value against pure W from 3.26 to 3.52 eV, a spread of 7% of r²SCAN's value.", "in r²SCAN": {"guest's nearest atoms' distances, Å": {"C": [2.24, 2.25, 2.26, 2.26, 2.26, 2.27], "W": [2.8, 2.8, 2.89, 2.89, 2.89, 2.9, 2.9, 2.91]}, "guest's Bader charge, e": 0.44, "guest's Bader volume, Å³": 10.0, "guest's moment, μB": 0.0, "relaxation volume, Å³": -2.3, "those distances in the perfect crystal, Å": {"C": [2.2, 2.2, 2.2, 2.2, 2.2, 2.2], "W": [2.84, 2.84]}, "guest's distance from the site, Å": 0.01, "largest move of a host atom, Å": 0.06, "strain energy of the fixed cell, eV": 0.0, "atoms around the guest (x y z from it, Å)": "C 1.49 -0.86 1.43; C 1.49 -0.86 -1.44; C -0.01 1.75 1.43; C -1.52 -0.87 1.43; C -0.01 1.75 -1.44; C -1.52 -0.87 -1.44; W -0.01 0.00 2.80; W -0.01 0.00 -2.80; W 2.89 -0.01 0.00; W 1.45 -2.50 0.00; W 1.42 2.52 0.00; W -1.47 -2.49 0.00; W -1.44 2.52 0.00; W -2.91 -0.01 0.00"}}, "on the C site": {"solution energy, eV": {"against pure C": {"r²SCAN": 5.68, "PBEsol": 5.5, "RPBE": 5.42, "optB86b-vdW": 5.41}, "W-rich": {"r²SCAN": 5.22, "PBEsol": 5.01, "RPBE": 5.02, "optB86b-vdW": 4.92}, "C-rich": {"r²SCAN": 5.68, "PBEsol": 5.5, "RPBE": 5.42, "optB86b-vdW": 5.41}}, "agreement": "r²SCAN, PBEsol, RPBE and optB86b-vdW put its value against pure C from 5.41 to 5.68 eV, a spread of 5% of r²SCAN's value.", "in r²SCAN": {"guest's nearest atoms' distances, Å": {"W": [2.31, 2.31, 2.31, 2.31, 2.31, 2.31], "C": [2.84, 2.84, 2.92, 2.92, 2.92, 2.92, 2.92, 2.92]}, "guest's Bader charge, e": -0.53, "guest's Bader volume, Å³": 10.5, "guest's moment, μB": 0.0, "relaxation volume, Å³": 8.3, "those distances in the perfect crystal, Å": {"W": [2.2, 2.2, 2.2, 2.2, 2.2, 2.2], "C": [2.84, 2.84]}, "guest's distance from the site, Å": 0.0, "largest move of a host atom, Å": 0.11, "strain energy of the fixed cell, eV": 0.06, "atoms around the guest (x y z from it, Å)": "W -1.53 0.88 1.49; W -1.53 0.88 -1.49; W 0.00 -1.77 1.49; W 0.00 -1.77 -1.49; W 1.54 0.88 1.49; W 1.54 0.88 -1.49; C 0.00 0.00 2.84; C 0.00 0.00 -2.84; C -2.92 0.02 0.00; C -1.48 2.52 0.00; C -1.44 -2.54 0.00; C 1.48 2.52 0.00; C 1.44 -2.54 0.00; C 2.92 0.02 0.00"}}, "added, as an interstitial": {"solution energy, eV": {"r²SCAN": 5.45, "PBEsol": 5.39, "RPBE": 5.44, "optB86b-vdW": 5.44}, "agreement": "r²SCAN, PBEsol, RPBE and optB86b-vdW put it from 5.39 to 5.45 eV, a spread of 1% of r²SCAN's value.", "in r²SCAN": {"form": "The guest lies off the sites, 1.68 Å from the nearest.", "guest's nearest atoms' distances, Å": {"C": [1.83, 1.83, 1.83], "W": [2.33, 2.33, 2.33, 2.33, 2.33, 2.33]}, "guest's Bader charge, e": -0.33, "guest's Bader volume, Å³": 8.3, "guest's moment, μB": 0.0, "relaxation volume, Å³": 12.8, "atoms around the guest (x y z from it, Å)": "C -1.58 0.91 0.00; C 0.00 -1.83 0.00; C 1.58 0.91 0.00; W -1.56 -0.90 -1.48; W 0.00 1.80 -1.48; W -1.56 -0.90 1.48; W 1.56 -0.90 -1.48; W 0.00 1.80 1.48; W 1.56 -0.90 1.48; C -1.47 0.85 -2.83; C -1.47 0.85 2.84; C 0.00 -1.70 -2.83; C 1.47 0.85 -2.83; C 0.00 -1.70 2.84; C 1.47 0.85 2.84; C -2.94 -1.70 0.00; C 0.00 3.39 0.00; C 2.94 -1.70 0.00", "strain energy of the fixed cell, eV": 0.15}}}, "compared": {"W-rich": {"lowest of these sites": {"r²SCAN": "W site", "PBEsol": "W site", "RPBE": "W site", "optB86b-vdW": "W site"}, "each route's highest saddle over the guest on its lowest site, eV": {"as an interstitial": {"r²SCAN": 5.94, "PBEsol": 5.6, "RPBE": 5.84, "optB86b-vdW": 5.72}, "by W vacancies": {"r²SCAN": 9.33, "PBEsol": 9.77, "RPBE": 8.87, "optB86b-vdW": 9.45}, "by C vacancies": {"r²SCAN": 6.31, "PBEsol": 5.81, "RPBE": 5.84, "optB86b-vdW": 5.8}}, "lowest of these routes": {"r²SCAN": "as an interstitial", "PBEsol": "as an interstitial", "RPBE": "as an interstitial", "optB86b-vdW": "as an interstitial"}}, "C-rich": {"lowest of these sites": {"r²SCAN": "W site", "PBEsol": "W site", "RPBE": "W site", "optB86b-vdW": "W site"}, "each route's highest saddle over the guest on its lowest site, eV": {"as an interstitial": {"r²SCAN": 6.4, "PBEsol": 6.09, "RPBE": 6.24, "optB86b-vdW": 6.21}, "by W vacancies": {"r²SCAN": 8.87, "PBEsol": 9.28, "RPBE": 8.46, "optB86b-vdW": 8.96}, "by C vacancies": {"r²SCAN": 7.69, "PBEsol": 7.29, "RPBE": 7.06, "optB86b-vdW": 7.27}}, "lowest of these routes": {"r²SCAN": "as an interstitial", "PBEsol": "as an interstitial", "RPBE": "as an interstitial", "optB86b-vdW": "as an interstitial"}}}, "run_times": ["r²SCAN relaxation of the perfect supercell, in our DFT code (128 atoms): 47 s on 16 vCPUs (AMD EPYC).", "r²SCAN single points at the full cutoff, on the fine mesh with a search for lower electronic states, and on the coarse mesh, in our DFT code, 6 runs (128 to 129 atoms): 898 to 2,557 s each on 16 vCPUs (AMD EPYC, AMD EPYC 9755, Intel Xeon).", "single points in PBEsol, RPBE, optB86b-vdW, in our DFT code, 4 runs (128 to 129 atoms): 99 to 4,606 s each on 8 vCPUs (AMD EPYC, Intel Xeon).", "relaxations of a reference crystal or molecule in each functional, in our DFT code, 8 runs (1 to 8 atoms): 5 to 21 s each on 8 vCPUs (AMD EPYC).", "a search for single sites' forms with the learned potential PET-OMat-S 1.0, which only proposes structures, 2 runs (128 atoms): 78 to 86 s each on 4 vCPUs (AMD EPYC).", "r²SCAN relaxations of one site, in our DFT code, 2 runs (128 atoms): 202 to 241 s each on 8 vCPUs (AMD EPYC).", "a search for forms and paths with the learned potential PET-OMat-S 1.0, which only proposes structures (129 atoms): 2,889 s on 8 vCPUs (AMD EPYC).", "a stretch of the search for the lowest path, which is many r²SCAN relaxations and elastic bands, in our DFT code, 9 runs (129 atoms): 2,013 to 8,955 s each on 16 vCPUs (AMD EPYC, Intel Xeon).", "a search for forms and paths with the learned potential PET-MAD-S 1.6, which only proposes structures (129 atoms): 9,159 s on 8 vCPUs (AMD EPYC).", "single points in HSE06, in our DFT code (129 atoms): 101 s on one H100."]}